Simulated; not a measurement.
{"formula": "HfCu7Al5", "space_group": "Imm2", "property": "relaxed structure and formation energy", "method": {"name": "r²SCAN", "program": "dft", "known_error": "On alloys and other crystals with few anions or none in our tests, it missed measured formation enthalpies by 0.05 eV per atom and volumes by 1.5% on average. Its competing phases and elements may have used any of our builds. Put on one zero, their energies agreed within 0.13 meV per atom in nine of ten, but about one magnetic run in fifty ended in another state."}, "notes": ["A learned potential took the relaxation's first steps, and DFT finished it. No distortion of lower symmetry was looked for, except any that an order of spins or orbitals brings, so the crystal may be unstable against one.", "The values with spin–orbit coupling rest on a further run, with no atom moved. All the others leave it out.", "The hull is built from a list of measured and predicted phases of these elements, in the same method. Most of those were relaxed by a learned potential and then loosely by DFT, which in a few left the potential's cell as it was.", "In our tests the cohesive energies of 22 transition metals missed by 0.4 eV per atom on average, and a compound carries its elements' errors in proportion.", "The states at the Fermi level are averaged over about 0.1 eV.", "A label such as Cu1 counts that element's sites, in the structure's order.", "The formation energy is relative to hcp Hf, fcc Cu and fcc Al.", "Our list of phases has no other structure of this formula, so none was compared."], "values": {"formation_energy_eV_per_atom": -0.298, "energy_above_hull_meV_per_atom": 16, "cohesive_energy_eV_per_atom": 4.27, "band_gap_eV": 0.0, "states_at_fermi_level_per_eV_per_atom": 0.26, "unenhanced_sommerfeld_coefficient_mJ_per_K2_per_mol_of_atoms": 0.62, "density_g_per_cm3": 7.2, "volume_Å3_per_atom": 13.46, "magnetic_order": "none", "formation_energy_with_spin_orbit_eV_per_atom": -0.297, "band_gap_with_spin_orbit_eV": 0.0, "states_at_fermi_level_with_spin_orbit_per_eV_per_atom": 0.26, "dimensions_of_bonding": 3, "is_polar": true, "nearest_neighbours_Å": {"Cu–Cu": 2.43, "Cu–Al": 2.47, "Hf–Al": 2.87}, "neighbours": {"Hf": "6 Al at 2.87 to 2.98 Å and 14 Cu at 3.00 to 3.26 Å", "Cu1": "6 Cu (4 at 2.48 and 2 at 2.58 Å), 4 Al (2 at 2.69 and 2 at 2.76 Å) and 2 Hf at 3.00 Å", "Cu2": "5 Cu (2 at 2.44, 2 at 2.48 and 1 at 2.58 Å), 5 Al at 2.51 to 2.70 Å and 2 Hf at 3.08 Å [distorted icosahedron]", "Cu3": "5 Cu at 2.43 to 2.48 Å, 5 Al at 2.47 to 2.59 Å and 2 Hf at 3.21 and 3.26 Å [icosahedron]", "Al1": "6 Cu (4 at 2.56 and 2 at 2.67 Å), 7 Al (1 at 2.64, 2 at 2.76 and 4 at 3.08 Å) and 1 Hf at 2.98 Å", "Al2": "8 Cu (4 at 2.58, 2 at 2.69 and 2 at 2.70 Å), 5 Al (1 at 2.64 and 4 at 3.06 Å) and 1 Hf at 2.87 Å", "Al3": "6 Cu (4 at 2.47 and 2 at 2.51 Å), 4 Al (2 at 2.76 and 2 at 2.95 Å) and 2 Hf at 2.97 Å [distorted icosahedron]", "Al4": "7 Cu at 2.55 to 2.76 Å, 6 Al at 2.65 to 3.08 Å and 1 Hf at 2.90 Å"}, "lowest_mixture_of_other_formulas": [{"formula": "HfCu6Al6", "space_group": "Immm", "share_of_atoms": 0.569, "formation_energy_eV_per_atom": -0.34, "structure_is_from": "Alexandria"}, {"formula": "Cu9Al4", "space_group": "P-43m", "share_of_atoms": 0.271, "formation_energy_eV_per_atom": -0.23, "structure_is_from": "the Materials Project"}, {"formula": "Hf6Cu16Al7", "space_group": "Fm-3m", "share_of_atoms": 0.16, "formation_energy_eV_per_atom": -0.364, "structure_is_by_analogy": true}], "energy_above_that_mixture_meV_per_atom": 16}, "structure": {"cell": {"a": 4.88, "b": 8.443, "c": 8.492}, "sites": [["Hf", "2a", 0, 0, 0], ["Cu", "2b", 0, 0.5, 0.2943], ["Cu", "4d", 0, 0.2773, 0.503], ["Cu", "8e", 0.2494, 0.2519, 0.7558], ["Al", "2a", 0, 0, 0.3511], ["Al", "2a", 0, 0, 0.6619], ["Al", "2b", 0, 0.5, 0.699], ["Al", "4d", 0, 0.3433, 0.0095]], "relaxed_in": "r²SCAN", "before_relaxation": {"source": "a calculated one, made by putting other elements into a structure from the Materials Project or the Crystallography Open Database and relaxing it with the learned potential PET-OMat", "space_group": "Imm2", "cell": {"a": 4.946, "b": 8.489, "c": 8.548}, "sites": [["Hf", "2a", 0, 0, 0], ["Cu", "2b", 0, 0.5, 0.3012], ["Cu", "4d", 0, 0.2736, 0.5036], ["Cu", "8e", 0.2493, 0.2516, 0.7557], ["Al", "2a", 0, 0, 0.3494], ["Al", "2a", 0, 0, 0.6623], ["Al", "2b", 0, 0.5, 0.6968], ["Al", "4d", 0, 0.3435, 0.0088]]}}, "notes_on_the_results": {"notes": ["The relaxed crystal is itself among the listed phases, one built by analogy with a form of ZrCu₇Al₅.", "No lower state came from starting with parallel or opposed spins."]}, "run_times": {"relaxation_and_ground_state": ["The learned potential PET-MAD, first guess at the structure, which DFT may not use (13 atoms): 9 s on 4 vCPUs (Intel Xeon).", "r²SCAN single point, 6 runs (13 atoms): from 19 s (48 k-points, spin-polarised) to 32 s (180 k-points, spin-polarised, light settings) on 4 vCPUs (AMD EPYC), summing to 2.6 min.", "r²SCAN single point, 4 runs: from 14 s (13 atoms, 500 k-points) to 47 s (26 atoms, 128 k-points, spin-polarised, light settings) on 16 vCPUs (AMD EPYC), summing to 2.3 min.", "r²SCAN relaxation, 2 runs (13 atoms): 20 s (256 k-points, 5 steps) and 24 s (500 k-points, 4 steps) on 16 vCPUs (AMD EPYC).", "r²SCAN single point with band energies (13 atoms, 256 k-points, bands at 228 k-points): 38 s on 16 vCPUs (Intel Xeon).", "r²SCAN single point with density of states (13 atoms, 144 k-points, 1,152-point k-mesh for the density of states): 17 s on 16 vCPUs (AMD EPYC).", "r²SCAN+SOC single point with density of states (13 atoms, 144 k-points, 1,152-point k-mesh for the density of states): 73 s on 16 vCPUs (AMD EPYC).", "Together these used 93 vCPU-minutes."]}}